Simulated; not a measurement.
{"formula": "Pb2NpO5", "space_group": "Immm", "property": "relaxed structure and formation energy", "method": {"name": "r²SCAN", "program": "dft", "known_error": "On compounds of Pa to Cm in our tests, with or without rVV10, it missed over 50 measured formation enthalpies by 0.07 to 0.08 eV per atom and 147 volumes by 2.2% on average."}, "notes": ["A learned potential took the relaxation's first steps, and DFT finished it. No distortion of lower symmetry was looked for, except any that an order of spins or orbitals brings, so the crystal may be unstable against one.", "The values with spin–orbit coupling rest on a further run, with no atom moved and the spins started along c. All the others leave it out. With Pa to Cm we haven't tested the coupling's effect on the formation energy against measurement, and it can differ much between functionals and between programs.", "The hull is built from a list of measured and predicted phases of these elements, in the same method. Most of those were relaxed by a learned potential and then loosely by DFT, which in a few left the potential's cell as it was.", "In our tests the cohesive energies of Th to Cm missed by up to 1 eV per atom.", "Without spin–orbit coupling, which lowers free atoms of Tl, Pb, Bi and Po, the cohesive energy is too high.", "A label such as O1 counts that element's sites, in the structure's order.", "The formation energy is relative to fcc Pb, α-Np and O₂ molecules.", "Our list of phases has no other structure of this formula, so none was compared.", "A partly filled 5f shell has several states in r²SCAN, and a calculation can end in one that is up to 0.1 eV per atom above the lowest, with another gap and another ranking of the magnetic orders.", "The moments on neptunium are the spins alone, without the orbital moment, which opposes the spin and is usually as large or larger. The real moments on neptunium, and their order, may be quite different, or they may vanish.", "Neptunium has no stable isotope, so this crystal is radioactive.", "Its gap is called direct or indirect in the zone of the magnetic cell, which is twice as large as the crystal's primitive cell and folds its bands. r²SCAN puts the filled 5f levels of neptunium too high and the empty ones too low, so the real gap may be much wider than r²SCAN's, as it was by 1.5 to 2 eV in our tests of three dioxides.", "With spin–orbit coupling a gap in r²SCAN is usually too narrow, so it needn't be nearer the real one than the gap without.", "r²SCAN can choose the wrong magnetic order, or give one to a crystal that really has none."], "values": {"formation_energy_eV_per_atom": -2.192, "energy_above_hull_meV_per_atom": 2, "cohesive_energy_eV_per_atom": 5.22, "band_gap_eV": 1.92, "gap_is_direct": true, "least_direct_gap_eV": 1.92, "density_g_per_cm3": 9.27, "volume_Å3_per_atom": 16.38, "magnetic_order": "antiferromagnetic", "kind_of_order_is_decided_in_this_method": true, "net_moment_μB_per_formula_unit": 0.0, "formation_energy_with_spin_orbit_eV_per_atom": -2.145, "band_gap_with_spin_orbit_eV": 1.6, "dimensions_of_bonding": 3, "is_polar": false, "nearest_neighbours_Å": {"Np–O": 2.05, "Pb–O": 2.39}, "neighbours": {"Pb": "6 O (2 at 2.39 and 4 at 2.64 Å)", "Np": "6 O (4 at 2.05 and 2 at 2.12 Å) [NpO₆ octahedron, angles 85 to 95°]", "O1": "2 Np at 2.12 Å (180° apart)", "O2": "1 Np at 2.05 Å and 3 Pb (1 at 2.39 and 2 at 2.64 Å)"}, "shortest_distances_of_other_pairs_Å": {"Pb–Np": 3.46, "Pb–Pb": 3.61}, "lowest_mixture_of_other_formulas": [{"formula": "PbNpO4", "space_group": "Pbcm", "share_of_atoms": 0.75, "formation_energy_eV_per_atom": -2.509, "structure_is_by_analogy": true}, {"formula": "PbO", "space_group": "P4/nmm", "share_of_atoms": 0.25, "formation_energy_eV_per_atom": -1.248, "structure_is_from": "the Materials Project"}], "energy_above_that_mixture_meV_per_atom": 2}, "structure": {"cell": {"a": 4.236, "b": 5.873, "c": 10.535}, "sites": [["Pb", "4i", 0, 0, 0.3289], ["Np", "2a", 0, 0, 0], ["O", "2b", 0, 0.5, 0.5], ["O", "8l", 0, 0.2353, 0.1432]], "relaxed_in": "r²SCAN", "before_relaxation": {"source": "a calculated one from the Alexandria database", "space_group": "Immm", "cell": {"a": 4.247, "b": 5.961, "c": 10.73}, "sites": [["Pb", "4i", 0, 0, 0.3264], ["Np", "2a", 0, 0, 0], ["O", "2b", 0, 0.5, 0.5], ["O", "8l", 0, 0.2348, 0.1414]]}}, "notes_on_the_results": {"notes": ["Through its 6 O, Pb shares edges with 6 Pb and 1 Np, and corners with 4 Np. Through its 6 O, Np shares edges with 2 Pb, and corners with 8 Pb and 2 Np (Np–O–Np 180°).", "The relaxed crystal is itself among the listed phases, one from Alexandria."]}, "run_times": {"relaxation_and_ground_state": ["The learned potential PET-OMat, first guess at the structure, which DFT may not use (8 atoms): 8 s on 4 vCPUs (Intel Xeon).", "r²SCAN single point, 8 runs: from 7 s (8 atoms, 96 k-points, spin-polarised, light settings) to 62 s (16 atoms, 48 k-points, spin-polarised, light settings) on 4 vCPUs, summing to 3.3 min.", "r²SCAN single point, 5 runs (spin-polarised): from 10 s to 24 s (both of those: 16 atoms, 40 k-points, light settings) on 16 vCPUs (Intel Xeon), summing to 90 s.", "r²SCAN relaxation (8 atoms, 80 k-points, spin-polarised, 11 steps): 2.0 min on 4 vCPUs (Intel Xeon Platinum 8488C).", "r²SCAN relaxation, 2 runs (spin-polarised): 21 s (8 atoms, 300 k-points, 2 steps) and 2.1 min (16 atoms, 216 k-points, 4 steps) on 16 vCPUs (AMD EPYC).", "r²SCAN relaxation (8 atoms, 432 k-points, spin-polarised, 2 steps): 6 s on one H100 GPU.", "r²SCAN single point with band energies (16 atoms, 216 k-points, bands at 84 k-points, spin-polarised): 9 s on one H100 GPU.", "r²SCAN single point with band energies (16 atoms, 216 k-points, bands at 25 k-points, spin-polarised): 22 s on 16 vCPUs (AMD EPYC).", "r²SCAN single point with band energies (16 atoms, 3×3×3 k-mesh, bands at 10 k-points, spin-polarised): 26 s on 4 vCPUs (Intel Xeon Platinum 8488C).", "r²SCAN+SOC single point with band energies (16 atoms, 3×3×3 k-mesh, bands at 10 k-points): 4.3 min on 4 vCPUs (Intel Xeon 6975P-C).", "r²SCAN+SOC single point with band energies (16 atoms, 3×3×3 k-mesh, with a search for the band edges over many further k-points): 25 s on one H100 GPU.", "Together these used 1.8 vCPU-hours and 39 s of an H100."]}}